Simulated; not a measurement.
{"formula": "Ti2PdSn", "space_group": "I4/mmm", "property": "magnetic ground state among collinear orders", "method": {"name": "r²SCAN", "program": "dft", "known_error": "On metals with no moment on V to Ni or in an f shell in our tests, it told rightly whether a magnet has a net moment or is an antiferromagnet in 4 of 7, gave moments to 7 of 18 that have no magnetic order, and made weak magnets' moments several times too large. Its competing phases and elements may have used any of our builds. Put on one zero, their energies agreed within 0.13 meV per atom in nine of ten, but about one magnetic run in fifty ended in another state."}, "notes": ["The moments are spins alone, and a site's is that within a sphere whose radius is about 0.4 of its atom's shortest bond.", "The values with spin–orbit coupling rest on a further run, with no atom moved and the spins started along c. All the others leave it out.", "The polarisation is averaged over about 0.1 eV.", "r²SCAN can give a metal moments that are too large, or that the real one lacks, and can choose the wrong order."], "caution": "Some of these results are doubtful; see the notes after them.", "values": {"magnetic_order": "ferromagnetic", "kind_of_order_is_decided_in_this_method": true, "net_moment_μB_per_formula_unit": 2.16, "magnetisation_T": 0.37, "site_moments_μB": {"Ti": 0.87, "Pd": 0.08, "Sn": -0.03}, "spin_polarisation_at_fermi_level_percent": 53, "with_spin_orbit": {"sizes_of_spin_moments_μB": {"Ti": 0.86}, "net_spin_moment_μB_per_formula_unit": 2.14}, "without_it_on_the_same_k_points": {"sizes_of_spin_moments_μB": {"Ti": 0.86}, "net_spin_moment_μB_per_formula_unit": 2.14}, "list_of_orders": [{"order": "parallel spins", "energy_meV_per_magnetic_atom": 0}, {"order": "spins opposed in none of the Ti–Ti pairs at 2.84 Å and all at 4.29 Å", "energy_meV_per_magnetic_atom": 14.9}, {"order": "spins opposed in 1/4 of the Ti–Ti pairs at 2.84 Å and none at 4.29 Å", "energy_meV_per_magnetic_atom": 22}, {"order": "spins opposed in half of the Ti–Ti pairs at 2.84 Å and half at 4.29 Å", "energy_meV_per_magnetic_atom": 45}, {"order": "spins opposed in all of the Ti–Ti pairs at 2.84 Å and all at 4.29 Å (0.3 μB on Ti)", "energy_meV_per_magnetic_atom": 105}]}, "structure": {"cell": {"a": 4.029, "c": 8.501}, "sites": [["Ti", "4d", 0, 0.5, 0.25], ["Pd", "2a", 0, 0, 0], ["Sn", "2b", 0, 0, 0.5]], "relaxed_in": "r²SCAN", "starting_structure": "a calculated one from the Alexandria database"}, "ground_state": {"method": "r²SCAN", "program": "dft", "energy_above_hull_meV_per_atom": 5}, "notes_on_the_results": {"notes": ["By their coarse meshes of k-points, the list's energies can be several meV off.", "This is the lowest state found from ten collinear starts. The list's distances and energies, per Ti, are from rougher runs with fewer k-points, on the structure relaxed from parallel spins. With the two compared states relaxed and with the full k-points, the best other state lies 10.0 meV per Ti higher. The list leaves out further states, from +46 up."]}}